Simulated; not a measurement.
{"formula": "SrNi4Zn8", "space_group": "I4/mmm", "property": "optical response and colour of a metal", "method": {"name": "r²SCAN", "program": "dft", "known_error": "In our tests on 21 metals, its reflectance near 633 nm missed the measured one by 4 percentage points in the median, but by 19 to 28 in copper, TiN and AuAl₂, and in an earlier test by 38 in VN."}, "notes": ["The spectrum is that of independent particles, without local fields or spin–orbit coupling. The free electrons' damping isn't calculated, but taken as 0.1 eV. The transitions between bands are smeared by 0.1 eV, and their lifetimes, which would smooth peaks and dips, are left out.", "A reflectance is a flat surface's at normal incidence, and the colour is that of its mirror reflection in daylight. They and ε are means over polarisations. The film is free-standing and has that mean ε, and the sunlight is AM1.5G. The sphere is far smaller than the wavelength, and a value for a range is a mean over photon energy. The dip is the lowest clear local minimum from 390 to 750 nm, and its place is only rough.", "The lowest plasmon is taken as the first energy at which ε₁ rises through zero with an ε₂ under 2, or under 5 if that zero is sharp. The strongest peak of energy loss can lie far higher. Over 8 eV ε₁ often grazes zero, so the plasmon can be many eV wide, and another zero could have counted. Its energy hasn't been tested against measurement."], "structure": {"cell": {"a": 8.599, "c": 5.01}, "sites": [["Sr", "2a", 0, 0, 0], ["Ni", "8f", 0.25, 0.25, 0.25], ["Zn", "8i", 0.3437, 0, 0], ["Zn", "8j", 0.2666, 0.5, 0]], "relaxed_in": "r²SCAN", "starting_structure": "a calculated one from the Alexandria database"}, "values": {"unscreened_plasma_energy_of_free_electrons_eV": 5.29, "least_unscreened_plasma_energy_over_polarisations_eV": 3.95, "polarisation_of_plasmon_and_onset": "across c", "lowest_plasmon_eV": 12.72, "interband_onset_eV": null, "reflectance_percent": {"450 nm": 56, "550 nm": 57, "633 nm": 55, "650 nm": 55}, "permittivity_at_633_nm": {"ε1": -2.5, "ε2": 18}, "dip_in_reflectance": {"wavelength_nm": 660, "reflectance_percent": 55}, "interband_ε2": {"0.5 eV": 60, "0.75 eV": 32, "1 eV": 24, "1.25 eV": 21, "1.5 eV": 15, "2 eV": 17, "3 eV": 16, "5 eV": 4.7}, "plasmonic_quality_−ε1/ε2_at_633_nm": 0.14, "colour_CIELAB": {"L*": 80, "a*": 0, "b*": 0, "C*": 1}, "sunlight_absorbed_by_an_opaque_piece_percent": 34, "daylight_through_a_10_nm_film_percent": 25, "width_of_hyperbolic_range_eV": 0.0, "absorption_of_a_small_sphere_in_water_um2_per_um3": {"400 to 700 nm": 16, "700 to 1350 nm": 5.5}, "mean_interband_ε2_from_800_to_2500_nm": 27}, "ground_state": {"method": "r²SCAN", "program": "dft", "energy_above_hull_meV_per_atom": 39, "magnetic_order": "none"}, "notes_on_the_results": {"notes": ["The free electrons' plasma energy is 5.29 eV (5.8 across c and 4.0 along c). The plasmon is given for light polarised across c, where the crystal conducts best. With the transitions between bands, the lowest plasmon lies at 12.72 eV, where that polarisation's ε₁ rises through zero and ε₂, with the free electrons' part, is 1.1.", "For light polarised across c, the ε₂ of the transitions between bands is already over 1 at 0.3 eV, the lowest energy that is looked at, so no onset is given. A clear window, in which it stays under 1 just above the plasmon, is looked for only where the plasmon lies under 5 eV.", "At 633 nm, by axis, ε is −5.7 + 17i across c and 3.9 + 18i along c. Depending on the polarisation, it reflects 59% across c and 49% along c, a contrast of 9 points by the unrounded values.", "The absorption of a small sphere of it in water has no strong, clear peak between 0.5 and 5 eV, but rises to 98 μm² per μm³ by 5 eV. The sphere's plasmon needs ε₁ near −3.5 and a small ε₂.", "From 1.60 eV to 2.64 eV, ε₁ is negative for one polarisation and positive for another. But to count as hyperbolic it has to be larger in size than ε₂ in both, and no such range is 0.05 eV wide. Within that stretch it comes nearest at 2.00 eV, where ε is −5.9 + 17i across c and 4.1 + 19i along c."]}, "run_times": {"this_property": ["r²SCAN single point with independent-particle optics (13 atoms, 320 k-points, 80-point k-mesh for the optics, 174 bands, k·p interpolation between the k-points): 1.9 min on 4 vCPUs (AMD EPYC)."]}}